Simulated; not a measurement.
{"formula": "CrBr2Cl", "space_group": "C2/m", "property": "one free layer's structure and bands, and the energy to peel it off the crystal", "method": {"name": "r²SCAN+U+rVV10 (U = 1 eV on Cr), with HSE06 for the gap that is marked so", "program": "dft", "known_error": "Layers with moments or a Hubbard U are all but untested against measurement, and in our tests of r²SCAN+rVV10 on others its exfoliation energies lay within the wide scatter of measurements for three crystals and 35% under the one measurement for a fourth, the gaps of 11 monolayers were on average a fifth narrower than tunnelling spectra give on a substrate (which itself narrows them), and the ionisation energies of three dichalcogenides were within 0.15 eV of the usual values on a substrate, so that with the narrow gaps their affinities came out 0.4 to 0.6 eV too large, while wide-gap BN's ionisation energy was 1.5 eV too small. Those tests were all without HSE06."}, "notes": ["Here k is in the reciprocal vectors of the layer's cell.", "The layer's gap and levels depend on the Hubbard U, and on the program: in our tests on three such layers, two programs' gaps differed by 0.03 to 0.5 eV.", "The layer's values leave out spin–orbit coupling.", "The free layer keeps the order of spins that it has within the crystal, and no other was tried.", "The shortest contact between the crystal's layers is Br–Br.", "The layer was relaxed with about 14 Å of vacuum between its images, keeping its symmetry, and wasn't tested for distortions or unstable vibrations. Its cell is converged to about 0.3% by its stress, with any steps made between relaxations in fixed cells.", "The space group and the ground state are the bulk crystal's, as are the sizes of the errors in the later notes, though their warnings about the method hold for the layer too.", "The remaining notes are on the crystal's structure and ground state.", "In our tests on five chlorides and bromides, the gap in r²SCAN with a U was up to 1.5 eV too narrow.", "r²SCAN+U+rVV10 can choose the wrong magnetic order, or give one to a crystal that really has none."], "caution": "Some of these results are doubtful; see the notes after them.", "structure": {"free_layer": {"layer_group_in_its_standard_setting": "c2/m11", "cell": {"a": 6.194, "b": 6.194, "gamma": 118.81}, "columns": ["element", "x", "y", "height_Å", "moment_within_its_sphere_μB"], "atoms": [["Cr", 0.1631, 0.8369, 0.0, 2.8], ["Cr", 0.8369, 0.1631, 0.0, 2.8], ["Br", 0.1494, 0.5001, -1.444, -0.05], ["Br", 0.5001, 0.1494, -1.444, -0.05], ["Br", 0.4999, 0.8506, 1.444, -0.05], ["Br", 0.8506, 0.4999, 1.444, -0.05], ["Cl", 0.8601, 0.8601, -1.33, -0.03], ["Cl", 0.1399, 0.1399, 1.33, -0.03]], "relaxed_in": "r²SCAN+U+rVV10 (U = 1 eV on Cr)"}, "bulk_crystal": {"cell": {"a": 6.301, "b": 10.645, "c": 6.412, "beta": 108.33}, "sites": [["Cr", "4g", 0, 0.163, 0], ["Br", "8j", 0.2506, 0.1742, 0.7646], ["Cl", "4i", 0.2098, 0, 0.2208]], "relaxed_in": "r²SCAN+U+rVV10 (U = 1 eV on Cr)", "starting_structure": "a calculated one from the Open Quantum Materials Database"}}, "values": {"exfoliation_energy_meV_per_Å2": 12.6, "exfoliation_energy_meV_per_atom": 53, "exfoliation_energy_from_a_better_stacking_meV_per_Å2": 13.0, "layer_band_gap_eV": 2.36, "layer_gap_is_direct": true, "layer_valence_top_at": "a point near k = (0.23, 0.23)", "layer_conduction_bottom_at": "a point near k = (0.23, 0.23)", "layer_band_gap_hse06_eV": 3.35, "layer_ionisation_energy_eV": 7.24, "layer_electron_affinity_eV": 4.88, "layer_magnetic_order": "ferromagnetic", "layer_net_moment_μB_per_formula_unit": 3.0, "layer_thickness_between_outermost_nuclei_Å": 2.89, "layer_strain_when_freed_percent": {"least": 0.1, "greatest": 0.2}, "layer_spacing_in_the_crystal_Å": 6.09, "shortest_contact_between_layers_Å": 3.75}, "ground_state": {"method": "r²SCAN+U+rVV10", "program": "dft", "energy_above_hull_meV_per_atom": 5, "magnetic_order": "ferromagnetic", "kind_of_order_is_decided_in_this_method": false}, "notes_on_the_results": {"notes": ["By an estimate from runs of rigid layers, the crystal would gain 0.4 meV/Å² by sliding its layers to another stacking.", "Where the edges lie is less sure than the gap, since other valleys may come close.", "In HSE06, by the DFT code, at the same positions and without spin–orbit coupling, the layer's gap is 3.35 eV. The crystal's gap in HSE06 is 3.00 eV.", "The remaining notes are on the crystal's structure and ground state.", "The magnetic order is undecided, since the lowest states are too close to rank with confidence.", "The gap depends on the order: in r²SCAN+U+rVV10 and on the same k-points, another state, with opposed spins and no net moment, has a gap that is 0.21 eV wider."]}, "run_times": {"this_property": ["r²SCAN+U+rVV10 single point, 6 runs (8 atoms, spin-polarised): from 12 s (80 k-points) to 22 s (16 k-points, cell with vacuum) on 4 vCPUs (Intel Xeon), summing to 90 s.", "r²SCAN+U+rVV10 single point, 4 runs (8 atoms, 80 k-points, spin-polarised): 4 to 11 s each on 16 vCPUs, summing to 32 s.", "r²SCAN+U+rVV10 relaxation in a fixed cell, 4 runs (8 atoms, 16 k-points, spin-polarised, cell with vacuum): from 5 s (4 steps) to 14 s (5 steps) on 16 vCPUs, summing to 36 s.", "r²SCAN+U+rVV10 single point with band energies, 3 runs (8 atoms, 16 k-points, spin-polarised, cell with vacuum): from 10 s (bands at 41 k-points) to 24 s (bands at 42 k-points) on 16 vCPUs, summing to 44 s.", "HSE06 single point with band energies, 2 runs (8 atoms, spin-polarised): 23 s (12 k-points, bands at 5 k-points, cell with vacuum) and 29 s (36 k-points, bands at 7 k-points) on 16 vCPUs (Intel Xeon).", "Together these used 50 vCPU-minutes."]}}